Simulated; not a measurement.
{"formula": "HfSe2Cl12", "space_group": "Fdd2", "property": "band gap", "method": {"name": "HSE06, without phonons or spin–orbit coupling, but for the values that name the coupling", "program": "dft", "known_error": "In our tests on crystals of molecules or rare-gas atoms, HSE06's gap was 2 to 4.6 eV narrower than our G₀W₀'s and 3.8 narrower than one measured band gap, though 0.3 above one edge of absorption."}, "notes": ["HSE06's band edges were sought on its k-mesh, at points where the ground state's bands lie at or near their edges, and where its own levels pointed to a narrower gap. So a place that symmetry doesn't fix is usually taken from those bands, and is only rough.", "The change that spin–orbit coupling makes to the gap is from HSE06 made self-consistent with it.", "Coordinates of k are in the reciprocal axes of the conventional cell."], "values": {"band_gap_eV": 4.09, "gap_type": "indirect", "valence_top_at": "Γ", "conduction_bottom_at": "zone-boundary point k = (0.5, 0.5, 0.5)", "least_direct_gap_eV": 4.13, "least_direct_gap_at": "near k = (0.47, 0.47, 0.11)", "band_gap_with_spin_orbit_eV": 4.02, "least_direct_gap_with_spin_orbit_eV": 4.06}, "structure": {"cell": {"a": 11.572, "b": 12.636, "c": 21.527}, "sites": [["Hf", "8a", 0, 0, 0], ["Se", "16b", 0.0089, 0.2198, 0.5821], ["Cl", "16b", 0.1141, 0.1644, 0.5045], ["Cl", "16b", 0.1184, 0.1595, 0.6569], ["Cl", "16b", 0.1211, 0.1595, 0.9996], ["Cl", "16b", 0.1189, 0.4065, 0.0799], ["Cl", "16b", 0.1204, 0.4188, 0.5814], ["Cl", "16b", 0.1242, 0.1697, 0.1718]], "relaxed_in": "r²SCAN+rVV10", "starting_structure": "a measured one from the Crystallography Open Database"}, "ground_state": {"method": "r²SCAN+rVV10", "program": "dft", "energy_above_hull_meV_per_atom": 0, "band_gap_eV": 3.21, "band_gap_with_spin_orbit_eV": 3.15, "magnetic_order": "none"}, "run_times": {"this_property": ["HSE06 single point with band energies, 2 runs (30 atoms, 9 k-points): 81 s (bands at 3 k-points) and 2.8 min (bands at 6 k-points) on 16 vCPUs (Intel Xeon).", "HSE06+SOC single point with band energies (30 atoms, 9 k-points, bands at 3 k-points): 12 min on 32 vCPUs (Intel Xeon).", "Together these used 7.6 vCPU-hours."]}}